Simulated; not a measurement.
{"formula": "AgTaO3", "space_group": "R3c", "property": "Seebeck coefficient against doping and temperature", "of": {"carriers": "holes"}, "method": {"name": "Boltzmann equation at a constant relaxation time, on HSE06's bands with spin–orbit coupling, as our own script fitted them to its levels and r²SCAN's", "program": "The DFT code and BoltzTraP2 26.3.1", "known_error": "In our only tests with gaps over 1 eV in r²SCAN, on three oxides and TiCoSb, whose gaps reach 2.2 eV, it fell short of all 14 measured coefficients, typically by a third."}, "notes": ["BoltzTraP2 interpolated the bands from 413 k-points that symmetry leaves distinct, and misses further points near the edges by about 1 meV.", "Each mass is that of one parabolic band with as many holes and the same conductivity or Seebeck coefficient.", "The values without an axis are for grains of all orientations side by side.", "While one sign of carrier conducts, the coefficient depends on how the relaxation time changes with energy, and not on its length. The second set of values has scattering in proportion to the density of states, which in doped crystals missed measurements by more, nearly always falling short, and sometimes had the wrong sign.", "Doping only moves the Fermi level in the static crystal's bands, which is crude at 10²¹ per cm³. Phonon drag and polarons are left out, and whether the crystal can be so doped or so heated isn't calculated.", "The remaining notes are on the crystal's structure and ground state.", "The crystal's structure is within 0.1 Å of space group R-3c.", "r²SCAN puts Cu's and Ag's filled d levels too high, so such a compound's gap is typically 0.8 to 1.5 eV too narrow, and can close."], "caution": "Some of these results are doubtful; see the notes after them.", "structure": {"cell": {"a": 5.522, "c": 13.766}, "sites": [["Ag", "6a", 0, 0, 0], ["Ta", "6a", 0, 0, 0.2511], ["O", "18b", -0.0006, 0.4417, 0.4982]], "relaxed_in": "r²SCAN", "starting_structure": "a measured one from the Crystallography Open Database"}, "values": {"net_doping_per_cm3": [1e+18, 1e+19, 1e+20, 1e+21], "seebeck_coefficient_microvolt_per_K": {"300 K": [769, 570, 374, 187], "600 K": [853, 655, 457, 261], "900 K": [896, 698, 500, 302]}, "seebeck_coefficient_with_scattering_by_density_of_states_microvolt_per_K": {"300 K": [685, 487, 291, 113], "600 K": [794, 595, 398, 205], "900 K": [854, 656, 458, 263]}, "seebeck_coefficient_by_axis_microvolt_per_K": {"a": {"300 K": [762, 564, 367, 180], "600 K": [847, 649, 451, 255], "900 K": [891, 693, 495, 298]}, "c": {"300 K": [788, 590, 393, 208], "600 K": [868, 670, 472, 275], "900 K": [908, 710, 511, 314]}}, "conductivity_over_relaxation_time_1e18_per_ohm_m_s": {"300 K": [0.0093, 0.093, 0.92, 8.1], "600 K": [0.0053, 0.053, 0.53, 5.0], "900 K": [0.0038, 0.038, 0.38, 3.6]}, "conductivity_over_relaxation_time_by_axis_1e18_per_ohm_m_s": {"a": {"300 K": [0.011, 0.11, 1.0, 9.1], "600 K": [0.0057, 0.057, 0.57, 5.3], "900 K": [0.004, 0.04, 0.39, 3.8]}, "c": {"300 K": [0.0068, 0.068, 0.68, 6.3], "600 K": [0.0046, 0.046, 0.46, 4.4], "900 K": [0.0034, 0.034, 0.34, 3.3]}}, "fermi_level_below_the_valence_band_top_eV": {"300 K": [-0.17, -0.11, -0.05, 0.02], "600 K": [-0.41, -0.29, -0.17, -0.05], "900 K": [-0.67, -0.49, -0.31, -0.13]}, "conductivity_mass_in_electron_masses": {"300 K": [3.0, 3.0, 3.1, 3.5], "600 K": [5.3, 5.3, 5.3, 5.6], "900 K": [7.4, 7.4, 7.5, 7.7]}, "seebeck_mass_in_electron_masses": {"300 K": [8.4, 8.4, 8.5, 8.6], "600 K": [8.1, 8.1, 8.1, 8.0], "900 K": [7.5, 7.6, 7.5, 7.5]}, "highest_power_factor_over_relaxation_time_1e10_W_per_m_K2_s": {"300 K": 28, "600 K": 34, "900 K": 33}, "doping_at_that_power_factor_per_cm3": {"300 K": 1e+21, "600 K": 1e+21, "900 K": 1e+21}, "seebeck_coefficient_at_that_power_factor_microvolt_per_K": {"300 K": 187, "600 K": 261, "900 K": 302}, "gap_of_these_bands_eV": 3.4}, "ground_state": {"method": "r²SCAN", "program": "dft", "energy_above_hull_meV_per_atom": 0, "magnetic_order": "none"}, "notes_on_the_results": {"notes": ["The bands are r²SCAN's, corrected by a fit to HSE06's own levels at 51 k-points. Near the edges the fit misses a point that is left out of it by about 3 meV, on average.", "The bands have a gap of 3.40 eV, against a gap of 2.28 eV in r²SCAN with spin–orbit coupling.", "Within 0.3 eV of their top, the valence bands have maxima at a point near k = (0.54, 0, 0.04) (6 valleys), at the zone-boundary point k = (0, 0.5, 1) (3 valleys, 0.02 eV lower), at the zone-boundary point k = (0.5, 0, 0.5) (3 valleys, in one spin–orbit branch, 0.08 eV lower), at a point near k = (0, 0, 0.82) (2 valleys, 0.14 eV lower) and further off at other points. Here k is in the reciprocal axes of the conventional cell. Valleys with a barrier of under 15 meV between them count as one. Where the coupling parts the spins, a valley that is named for a point may lie beside it.", "The highest power factor is sought among the dopings of 10¹⁷ to 10²¹ per cm³ that give the coefficient the carriers' own sign, and leave the Fermi level within 0.5 eV of the gap. At 300, 600 and 900 K it is still rising at one of those limits."]}, "run_times": {"this_property": ["r²SCAN+SOC single point with band energies, 5 runs (10 atoms, 4×4×4 k-mesh): from 12 s (bands at 44 k-points) to 23 s (bands at 92 k-points) on 16 vCPUs, summing to 92 s.", "r²SCAN+SOC single point with band energies, 3 runs (10 atoms, 4×4×4 k-mesh): from 8 s (bands at 5 k-points) to 22 s (bands at 20 k-points) on 4 vCPUs, summing to 46 s.", "Gaussian-process model of a hybrid's correction to the bands, 3 runs: 3 to 6 s each on 4 vCPUs (Intel Xeon), summing to 13 s.", "HSE06+SOC single point with band energies, 2 runs (10 atoms, 3×3×3 k-mesh, light settings): 2.5 min (bands at 25 k-points) and 2.8 min (bands at 20 k-points) on 16 vCPUs.", "BoltzTraP2, band interpolation and Boltzmann transport (10 atoms, 24 bands, 413 irreducible k-points): 17 s on 4 vCPUs (Intel Xeon).", "BoltzTraP2, band interpolation and search for valleys (10 atoms, 24 bands, 413 irreducible k-points): 6 s on 4 vCPUs (Intel Xeon).", "Together these used 1.9 vCPU-hours."]}}